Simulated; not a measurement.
{"formula": "Au2Pb", "space_group": "Fd-3m", "property": "electron–phonon coupling and superconductivity", "method": {"name": "An attempt at harmonic phonons and their coupling to the electrons by linear response in r²SCAN, without spin–orbit coupling", "program": "dft", "known_error": "In our tests, several metals that have been made had an imaginary phonon in PBEsol, and of the 48 that didn't, three had one in r²SCAN."}, "notes": ["The remaining notes are on the crystal's structure and ground state.", "A real form can lie above another if it is made at high pressure or temperature. DFT can also misrank two forms, as r²SCAN puts rutile above anatase, and hcp Co above bcc."], "caution": "The crystal's structure or ground state is in some doubt; see the notes after the results.", "values": {"electron_phonon_coupling_lambda": null, "superconducting_temperature_K": null}, "structure": {"origin_choice": 2, "cell": {"a": 8.043}, "sites": [["Au", "16c", 0, 0, 0], ["Pb", "8b", 0.375, 0.375, 0.375]], "relaxed_in": "r²SCAN", "starting_structure": "a measured one from the Crystallography Open Database"}, "ground_state": {"method": "r²SCAN", "program": "dft", "energy_above_hull_meV_per_atom": 14, "magnetic_order": "none"}, "notes_on_the_results": {"notes": ["No value is given. In r²SCAN it has an imaginary harmonic phonon, of 3.4i meV at q = (0.5, 0.5, 0.5) in the reciprocal axes of the cell that is given. The crystal may distort, or be held by its atoms' own motion, or the functional may be wrong. A mode this small can also come from too few k-points. In that phonon, Au has 100% of the atoms' mean square displacement. Of the mean square motion between Au and its nearest neighbours (Au), nearly all is across the bonds. Spin–orbit coupling is left out, which may matter with Au and Pb.", "The remaining notes are on the crystal's structure and ground state.", "Another structure of this formula, one from the Materials Project in space group Pbcn, lies 6 meV per atom below the crystal."]}, "run_times": {"this_property": ["r²SCAN single point, 2 runs (6 atoms): 5 s (4×4×4 k-mesh) and 8 s (8×8×8 k-mesh) on 4 vCPUs (Intel Xeon).", "r²SCAN relaxation, 3 runs (6 atoms): from 7 s (5×5×5 k-mesh, 3 steps) to 14 s (9×9×9 k-mesh, 4 steps) on 4 vCPUs (Intel Xeon), summing to 32 s.", "r²SCAN DFPT electron–phonon coupling with its ground state, Boltzmann resistivity and Eliashberg equations, stopped early after an imaginary phonon (6 atoms, 6×6×6 k-mesh, 2×2×2 q-mesh): 89 s on 16 vCPUs (Intel Xeon).", "Together these used 27 vCPU-minutes."]}}